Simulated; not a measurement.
{"property": "core-level binding energies and their shifts (XPS)", "surface": "bare β-Ga₂O₃(010)", "species": "SiMe2(NMe2)2 (bis(dimethylamino)dimethylsilane), after a reaction on the surface. It is split into C4H12NSi (bonded to the surface's Ga and O) and C2H6N (bonded to the surface's Ga). Within the adsorbate 1 Si–N bond opened.", "structure_from": "r²SCAN+rVV10 in our DFT code relaxed it, after a search with a learned potential. That search was for the whole adsorbate and met this product on the way, so other products may lie lower, and the barrier to it wasn't calculated. In that functional it lies at -4.16 eV from the clean slab and the free adsorbate.", "series": ["Core levels of the products of the adsorption of SiMe2(NMe2)2 on bare oxides, changing the oxide", "Core levels of the products of the adsorption of SiMe2(NMe2)2 on β-Ga₂O₃(010), changing how the surface is ended"], "slab": "The slab was cut from the bulk crystal, with 6 planes, of which the lowest 2 are held. Its back is bare and relaxed. Here its cell has 48 Ga, 72 O, Si, 6 C, 18 H and 2 N in all, on 1.37 nm², which makes 0.73 of the added species per nm². The clean face is metastable, as a rearranged form of a slab of 120 atoms lies about 1.2 eV lower in r²SCAN+rVV10.", "definition": "A binding energy is the energy that takes one electron out of that atom's core shell, with the other electrons relaxed and the nuclei held, as in the main line of an X-ray photoelectron spectrum (XPS). It counts from the clean face's vacuum level, with the substrate's own lines held where they are on the clean face, as spectra are aligned in practice. A measured spectrum counts from the sample's Fermi level, and so lies several eV lower, so it's the distances between the lines here, the substrate's included, that compare with one. A shift is this line less the other, so that a positive one is a higher binding energy. Its initial-state part is the change in the depth of the shell's Kohn–Sham level without a hole, and its final-state part is the rest, which is negative where the hole is better screened. Satellites, multiplets and vibrations are left out.", "method": "Plane-wave PAW DFT in VASP 6.6.1, in r²SCAN, HSE06 and PBEsol, all on that one structure, with a cutoff of 450 eV, real-space projectors, Gaussian smearing of 0.05 eV, the Γ point, and the Coulomb kernel cut off across the vacuum. The PAW files are Ga_d, O, Si_GW, C, H and N_GW. Each energy is the difference of two self-consistent total energies, with and without the hole (ΔSCF). The hole is spherical and has no spin, and the rest of the core is frozen. The runs have no spin. The electron leaves the slab. Our own classical correction turns the thin slab, with a hole in every cell, into a thick solid with one hole. It treats the hole as a charge in a layered dielectric (after Komsa and Pasquarello, Phys. Rev. Lett. 110, 095505, 2013), whose permittivity is the slab's own answer to a field in r²SCAN. With a hole the bands' fillings are held, with few or no empty bands, so VASP's warnings of too few bands and of their order are expected. The energy is minimised until a step gains under 3 meV, or for at most 16 steps (twice, if those still gain over 30), in PBEsol from the ground state's orbitals, and then in each other functional from the last one's. That aims at the state which grows out of the ground state, though where the hole pulls an empty level down, electrons can drift into it. Charges are Bader's, from critic2, and count the hole's own. They're only a rough guide to a shift, since a hole makes its atom's basin swell, and the border between two atoms of one element moves easily. So a species' gain of Bader electrons overstates what the hole draws from the slab, most of all where its atom is bonded to the surface. A bond here is a distance within about 0.4 Å of the sum of two covalent radii. For H that is 0.3 Å, so a line's fragment may be named without an H that bridges to the surface.", "scale": "The calculation gives only differences, so each functional is made to match one measured line of each element, which no shift depends on: Si 2p3/2 at 107.1 eV in SiH4 gas (our estimate from the 107.3 eV that Ozaki et al., 2016 give for Si 2p, which we take for the doublet's centre); N 1s at 405.52 eV in NH3 gas (as given by Jana and Herbert, 2023); C 1s at 290.84 eV in CH4 gas (as given by Wang and Chong, 2025); Ga 2p3/2 at 1116.4 eV from the Fermi level in gallium (as given by the X-Ray Data Booklet), with HSE06 made to match r²SCAN on GaMe3 gas instead; O 1s at 539.9 eV in H2O gas (as given by Ozaki et al., 2016). ", "known_errors": "Our lab check was on OH, water and small molecules on oxides, half of them on TiO₂. r²SCAN missed 14 measured shifts between two lines of one element in one sample by 0.30 eV on average, or 11% of their mean size (HSE06 by 0.31 eV and PBEsol by 0.29 eV), and by 1.1 at most, and had the right sign in 14 of the 14 of 0.2 eV or more. It missed 4 distances between lines of unlike elements by 0.34 eV on average, or 0.16% (HSE06 by 0.26 eV and PBEsol by 0.53 eV), and by 0.5 at most. That met our own marks. It had no case like this one, with such a species on this sort of substrate, so these values' errors may be larger. The scale of Ga is set in a metallic crystal, and carries over to other materials less well. On such scales r²SCAN's binding energies of gases were off from measurements by -0.1 to +0.1 eV for Sn, -1.2 to -0.3 eV for Ti, -1.1 to -0.3 eV for Cr, +0.3 to +0.4 eV for Fe and +0.2 to +0.9 eV for Co (at most 0.3%), and no other element was tested. A distance between such a line and another element's has that error too, and shifts between like compounds should be surer. On the molecules by which we chose the PAW files, r²SCAN's shifts differed on average from those of all-electron PySCF, whose whole core relaxes, by 0.18 eV for Si (7%; 6 molecules; 0.11 eV in the final-state part alone), 0.04 eV for N (1%; 8 molecules; 0.02 eV in the final-state part alone), 0.05 eV for C (1%; 10 molecules; 0.03 eV in the final-state part alone), 0.04 eV for Ga (2%; 4 molecules; 0.29 eV in the final-state part alone) and 0.03 eV for O (2%; 8 molecules; 0.05 eV in the final-state part alone). In tests on a few insulators and semiconductors, a line moved by 0.03 eV on average and 0.16 at most with the holes twice as far apart, at the same coverage (21 holes, in PBEsol); by 0.03 eV on average and 0.10 at most with a thicker slab (9 holes, in PBEsol); by 0.01 eV on average and 0.08 at most with a finer k-mesh (15 holes, in PBEsol); by 0.03 eV on average and 0.13 at most with a cutoff of 600 eV and exact projectors (9 holes, in r²SCAN). Between our thin slabs of one compound, the distance of the substrate's own lines from each other varies by up to about 0.4 eV (0.7 in SrTiO₃). No shift of a surface species from a free molecule was checked against measurements, and such a one also has the error of the face's vacuum level. The lines are for this coverage, and include the field of the species in the other cells. In three PBEsol tests outside metals, a quarter of the coverage moved a line by 0.14 to 0.37 eV, or 14 to 27% of the species' change to the vacuum level. A line also depends on its structure: bonds 0.02 Å shorter moved one molecule's Hf 4f by 0.22 eV.", "substrate": {"about": "Its own lines are of a hole on one atom near the clean slab's middle, which is only 4 Å under its outermost atoms, moved by their initial-state shifts to the mean of that element's atoms there.", "binding_energy_eV": {"Ga 2p3/2": {"r²SCAN": 1123.11, "HSE06": 1123.21, "PBEsol": 1122.89}, "O 1s": {"r²SCAN": 536.34, "HSE06": 536.29, "PBEsol": 536.42}}, "standard_deviation_of_those_atoms'_levels_in_r²SCAN_eV": {"Ga": 0.11, "O": 0.21}, "electronic_permittivity_in_the_slab's_middle_in_r²SCAN": 3.9, "change_of_the_vacuum_level_from_the_clean_face's_in_r²SCAN_eV": -1.44}, "lines": [{"line": "Si 2p3/2", "atom": "Si1", "which_is": "Si in C4H12NSi, bonded to N and 2 C, and to O of the surface", "atoms_like_it_with_itself": 1, "bond_lengths_ang": {"N": [1.84], "C": [1.87, 1.87], "surface O": [1.67]}, "height_over_the_clean_face's_outermost_heavy_atom_ang": 1.6, "binding_energy_eV": {"r²SCAN": 107.68, "HSE06": 107.75, "PBEsol": 107.56}, "shifts": [{"from": "free SiMe2(NMe2)2's Si bonded to 2 N and 2 C", "eV": {"r²SCAN": 1.75, "HSE06": 1.78, "PBEsol": 1.65}, "initial-state_part_in_r²SCAN_eV": 2.77, "final-state_part_in_r²SCAN_eV": -1.02}], "in_r²SCAN": {"bader_charge_without_and_with_the_hole_e": [2.94, 2.41], "species'_gain_of_bader_electrons_with_the_hole": 0.31, "correction_for_the_hole's_images_already_included_eV": 2.48}}, {"line": "N 1s", "atom": "N2", "which_is": "N in C2H6N, bonded to 2 C, and to 2 Ga of the surface", "atoms_like_it_with_itself": 1, "bond_lengths_ang": {"C": [1.49, 1.49], "surface Ga": [2.01, 2.05]}, "height_over_the_clean_face's_outermost_heavy_atom_ang": 1.3, "binding_energy_eV": {"r²SCAN": 404.98, "HSE06": 405.06, "PBEsol": 405.15}, "shifts": [{"from": "free SiMe2(NMe2)2's N bonded to 2 C and Si", "eV": {"r²SCAN": 1.33, "HSE06": 1.38, "PBEsol": 1.34}, "initial-state_part_in_r²SCAN_eV": 3.07, "final-state_part_in_r²SCAN_eV": -1.74}], "in_r²SCAN": {"bader_charge_without_and_with_the_hole_e": [-1.24, -1.19], "species'_gain_of_bader_electrons_with_the_hole": 0.39, "correction_for_the_hole's_images_already_included_eV": 2.4}}, {"line": "C 1s", "atom": "C3", "which_is": "C in C2H6N, bonded to 3 H and N", "atoms_like_it_with_itself": 2, "bond_lengths_ang": {"H": [1.09, 1.09, 1.1], "N": [1.49]}, "height_over_the_clean_face's_outermost_heavy_atom_ang": 2.2, "binding_energy_eV": {"r²SCAN": 291.25, "HSE06": 291.28, "PBEsol": 291.22}, "shifts": [{"from": "free SiMe2(NMe2)2's C bonded to 3 H and N", "eV": {"r²SCAN": 0.21, "HSE06": 0.24, "PBEsol": 0.21}, "initial-state_part_in_r²SCAN_eV": 1.36, "final-state_part_in_r²SCAN_eV": -1.15}], "in_r²SCAN": {"bader_charge_without_and_with_the_hole_e": [0.21, -0.8], "species'_gain_of_bader_electrons_with_the_hole": 0.21, "range_of_the_like_atoms'_initial-state_shifts_from_this_one_eV": [0.0, 0.08], "correction_for_the_hole's_images_already_included_eV": 2.51}}, {"line": "N 1s", "atom": "N4", "which_is": "N in C4H12NSi, bonded to 2 C and Si, and to Ga of the surface", "atoms_like_it_with_itself": 1, "bond_lengths_ang": {"C": [1.49, 1.49], "Si": [1.84], "surface Ga": [2.14]}, "height_over_the_clean_face's_outermost_heavy_atom_ang": 1.7, "binding_energy_eV": {"r²SCAN": 405.41, "HSE06": 405.5, "PBEsol": 405.52}, "shifts": [{"from": "free SiMe2(NMe2)2's N bonded to 2 C and Si", "eV": {"r²SCAN": 1.76, "HSE06": 1.82, "PBEsol": 1.7}, "initial-state_part_in_r²SCAN_eV": 3.18, "final-state_part_in_r²SCAN_eV": -1.42}], "in_r²SCAN": {"bader_charge_without_and_with_the_hole_e": [-1.46, -1.3], "species'_gain_of_bader_electrons_with_the_hole": 0.22, "correction_for_the_hole's_images_already_included_eV": 2.48}}, {"line": "C 1s", "atom": "C5", "which_is": "C in C4H12NSi, bonded to 3 H and Si", "atoms_like_it_with_itself": 2, "bond_lengths_ang": {"H": [1.09, 1.09, 1.09], "Si": [1.87]}, "height_over_the_clean_face's_outermost_heavy_atom_ang": 2.8, "binding_energy_eV": {"r²SCAN": 290.45, "HSE06": 290.5, "PBEsol": 290.45}, "shifts": [{"from": "free SiMe2(NMe2)2's C bonded to 3 H and Si", "eV": {"r²SCAN": 0.87, "HSE06": 0.9, "PBEsol": 0.82}, "initial-state_part_in_r²SCAN_eV": 1.88, "final-state_part_in_r²SCAN_eV": -1.01}], "in_r²SCAN": {"bader_charge_without_and_with_the_hole_e": [-0.73, -1.42], "species'_gain_of_bader_electrons_with_the_hole": 0.15, "range_of_the_like_atoms'_initial-state_shifts_from_this_one_eV": [0.0, 0.09], "correction_for_the_hole's_images_already_included_eV": 2.59}}, {"line": "C 1s", "atom": "C6", "which_is": "C in C4H12NSi, bonded to 3 H and N", "atoms_like_it_with_itself": 1, "bond_lengths_ang": {"H": [1.09, 1.09, 1.09], "N": [1.49]}, "height_over_the_clean_face's_outermost_heavy_atom_ang": 2.3, "binding_energy_eV": {"r²SCAN": 291.32, "HSE06": 291.36, "PBEsol": 291.27}, "shifts": [{"from": "free SiMe2(NMe2)2's C bonded to 3 H and N", "eV": {"r²SCAN": 0.28, "HSE06": 0.31, "PBEsol": 0.25}, "initial-state_part_in_r²SCAN_eV": 1.38, "final-state_part_in_r²SCAN_eV": -1.1}], "in_r²SCAN": {"bader_charge_without_and_with_the_hole_e": [0.25, -0.82], "species'_gain_of_bader_electrons_with_the_hole": 0.15, "correction_for_the_hole's_images_already_included_eV": 2.54}}, {"line": "C 1s", "atom": "C7", "which_is": "C in C4H12NSi, bonded to 3 H and N", "atoms_like_it_with_itself": 1, "bond_lengths_ang": {"H": [1.09, 1.09, 1.09], "N": [1.49]}, "height_over_the_clean_face's_outermost_heavy_atom_ang": 2.5, "binding_energy_eV": {"r²SCAN": 292.09, "HSE06": 292.13, "PBEsol": 292.0}, "shifts": [{"from": "free SiMe2(NMe2)2's C bonded to 3 H and N", "eV": {"r²SCAN": 1.05, "HSE06": 1.08, "PBEsol": 0.98}, "initial-state_part_in_r²SCAN_eV": 2.13, "final-state_part_in_r²SCAN_eV": -1.08}], "in_r²SCAN": {"bader_charge_without_and_with_the_hole_e": [0.27, -0.8], "species'_gain_of_bader_electrons_with_the_hole": 0.14, "correction_for_the_hole's_images_already_included_eV": 2.55}}, {"line": "Ga 2p3/2", "atom": "Ga8", "which_is": "surface Ga bonded to 3 O, and to N of the species", "atoms_like_it_with_itself": 1, "bond_lengths_ang": {"O": [1.78, 1.84, 1.88], "species N": [2.05]}, "height_over_the_clean_face's_outermost_heavy_atom_ang": 0.0, "binding_energy_eV": {"r²SCAN": 1122.92, "HSE06": 1123.0, "PBEsol": 1122.76}, "shifts": [{"from": "the substrate's own line", "eV": {"r²SCAN": -0.19, "HSE06": -0.21, "PBEsol": -0.14}, "initial-state_part_in_r²SCAN_eV": -0.06, "final-state_part_in_r²SCAN_eV": -0.13}], "in_r²SCAN": {"bader_charge_without_and_with_the_hole_e": [1.83, 2.19], "correction_for_the_hole's_images_already_included_eV": 2.26}}, {"line": "Ga 2p3/2", "atom": "Ga9", "which_is": "surface Ga bonded to 3 O, and to N of the species", "atoms_like_it_with_itself": 1, "bond_lengths_ang": {"O": [1.82, 1.84, 1.95], "species N": [2.01]}, "height_over_the_clean_face's_outermost_heavy_atom_ang": 0.0, "binding_energy_eV": {"r²SCAN": 1123.77, "HSE06": 1123.89, "PBEsol": 1123.56}, "shifts": [{"from": "the substrate's own line", "eV": {"r²SCAN": 0.66, "HSE06": 0.68, "PBEsol": 0.67}, "initial-state_part_in_r²SCAN_eV": 0.81, "final-state_part_in_r²SCAN_eV": -0.15}], "in_r²SCAN": {"bader_charge_without_and_with_the_hole_e": [1.84, 2.17], "correction_for_the_hole's_images_already_included_eV": 2.29}}, {"line": "O 1s", "atom": "O10", "which_is": "surface O bonded to 2 Ga, and to Si of the species", "atoms_like_it_with_itself": 1, "bond_lengths_ang": {"Ga": [1.95, 2.16], "species Si": [1.67]}, "height_over_the_clean_face's_outermost_heavy_atom_ang": 0.2, "binding_energy_eV": {"r²SCAN": 537.55, "HSE06": 537.52, "PBEsol": 537.54}, "shifts": [{"from": "the substrate's own line", "eV": {"r²SCAN": 1.21, "HSE06": 1.23, "PBEsol": 1.12}, "initial-state_part_in_r²SCAN_eV": 1.06, "final-state_part_in_r²SCAN_eV": 0.15}], "in_r²SCAN": {"bader_charge_without_and_with_the_hole_e": [-1.47, -0.88], "correction_for_the_hole's_images_already_included_eV": 2.34}}, {"line": "Ga 2p3/2", "atom": "Ga11", "which_is": "surface Ga bonded to 4 O, and to N of the species", "atoms_like_it_with_itself": 1, "bond_lengths_ang": {"O": [1.8, 1.9, 1.99, 2.03], "species N": [2.14]}, "height_over_the_clean_face's_outermost_heavy_atom_ang": -0.2, "binding_energy_eV": {"r²SCAN": 1123.16, "HSE06": 1123.28, "PBEsol": 1122.95}, "shifts": [{"from": "the substrate's own line", "eV": {"r²SCAN": 0.06, "HSE06": 0.07, "PBEsol": 0.06}, "initial-state_part_in_r²SCAN_eV": 0.16, "final-state_part_in_r²SCAN_eV": -0.1}], "in_r²SCAN": {"bader_charge_without_and_with_the_hole_e": [1.87, 2.22], "correction_for_the_hole's_images_already_included_eV": 2.26}}], "agreement_of_the_functionals": {"shifts_whose_sign_they_agree_on": 10, "shifts_whose_sign_they_disagree_on": 0, "other_shifts_within_0.1_eV_of_zero_in_one_or_more": 1, "their_mean_span": "0.07 eV, or 8% of the shifts' mean size"}, "clean_face's_top_atoms'_binding_energies_in_r²SCAN_eV": ["O bonded to 2 Ga, 0.0 Å deep: 535.48", "Ga bonded to 3 O, 0.4 Å deep: 1123.61", "O bonded to 3 Ga, 0.0 Å deep: 536.66", "Ga bonded to 4 O, 0.4 Å deep: 1123.31", "Ga bonded to 6 O, 1.5 Å deep: 1123.10", "O bonded to 4 Ga, 1.7 Å deep: 536.50", "Ga bonded to 4 O, 1.5 Å deep: 1122.93", "O bonded to 3 Ga, 1.7 Å deep: 536.18"], "structure": {"about": "In Å, with z along the outward normal. The atoms with lines are numbered, and the rest of the species and the slab's nearest atoms follow.", "cell_ang": [[11.595, 0.0, 0.0], [-2.913, 11.854, 0.0], [0.0, 0.0, 22.0]], "atoms": ["Si1 0.00 0.00 0.00", "N2 -3.71 -2.14 -0.32", "C3 -4.60 -1.31 0.54", "N4 1.06 1.51 0.06", "C5 -1.38 0.34 1.21", "C6 0.40 2.69 0.69", "C7 2.32 1.27 0.83", "Ga8 -4.89 -3.16 -1.65", "Ga9 -2.56 -1.09 -1.59", "O10 -0.77 -0.32 -1.44", "Ga11 1.87 1.98 -1.86", "C 0.87 -1.52 0.64", "H 1.19 -1.40 1.68", "H 0.13 -2.34 0.64", "H 1.73 -1.85 0.06", "H -1.97 -0.57 1.35", "H -2.06 1.14 0.89", "H -1.00 0.62 2.19", "C -2.99 -3.10 0.55", "H -5.24 -1.99 1.11", "H -4.02 -0.73 1.26", "H -5.21 -0.65 -0.07", "H -2.52 -2.55 1.38", "H -2.24 -3.65 -0.01", "H -3.69 -3.81 0.99", "H 2.86 0.42 0.43", "H 2.10 1.08 1.88", "H 2.95 2.16 0.76", "H -0.54 2.90 0.20", "H 1.05 3.55 0.54", "H 0.26 2.51 1.76", "O -6.53 -3.84 -1.48", "O 2.05 3.75 -1.64", "O -3.78 0.25 -1.75", "O -2.31 -2.08 -3.12", "O -3.59 -4.46 -1.81", "O -4.99 -2.10 -3.20", "O 0.57 1.67 -3.21", "O 3.32 1.76 -3.21", "O 1.88 -0.06 -1.81", "O 5.11 -0.11 -1.67", "O -0.93 -4.11 -1.66", "Ga 0.51 -0.34 -3.19", "O -0.81 3.90 -1.70", "Ga 3.54 -0.66 -2.13", "Ga 2.19 1.86 -4.83", "Ga 0.70 -3.68 -2.09", "O 0.72 -2.25 -3.24", "Ga 2.10 4.74 -3.13", "O 2.27 -4.40 -1.60", "Ga -5.12 -3.12 -4.75", "Ga 6.30 -0.19 -3.14", "Ga -2.12 -4.05 -3.11", "Ga -7.64 -3.97 -2.93", "Ga -2.33 -1.11 -4.73"]}, "run_times": ["the ground state of a slab in VASP, in PBEsol and then r²SCAN and then HSE06, with its answer to a field (147 atoms): 2,959 s on 16 vCPUs (Intel Xeon).", "a core hole of a slab in VASP, in PBEsol and then r²SCAN and then HSE06, 11 runs (147 atoms): 1,583 to 2,855 s each on 16 vCPUs (AMD EPYC, Intel Xeon)."]}